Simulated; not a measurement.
{"step": "SiH2CH3* → SiHCH3* + H*", "face": "NiSi(010)", "about": "Part of a network of reactions for the thermal atomic layer deposition of NiSi on itself. The slab was cut from the crystal at rev-vdW-DF2's lattice (a = 5.156, b = 3.364, c = 5.600 Å), and is 6.7 Å thick, with its lowest 40% of atoms held and Ni and Si outermost. In rev-vdW-DF2 its surface energy is 16% above that of the lowest face that was tried, (111), at chemical potentials midway between those of the film's equilibria with its two neighbouring solids. In rev-vdW-DF2's tests of this slab with Cl, CO and an adatom, a finer k-mesh than the energies' moved an energy of adsorption by up to 0.01 eV (0.9%), a wider cell (where the site was the same) by 0.05 eV (3.9%), and more held layers by 0.03 eV (2.3%), where the percentages are of those energies' mean size. Large adsorbates in the wide cell also shift the top atoms sideways, by up to 0.5 Å, which those tests don't cover. ", "method": "Plane-wave PAW DFT in our DFT code. rev-vdW-DF2 made the structures and vibrations, from starts that learned potentials proposed, and r²SCAN+rVV10, optB88-vdW and RPBE are single points on those structures. optB88-vdW is close kin to rev-vdW-DF2, so their agreement shows little, and RPBE has no dispersion, so it binds large fragments too weakly. A star marks what is adsorbed. Each fragment is alone in its cell on a clean face, where a film that grows is crowded and rough. Energies are electronic, with no zero-point energy unless they say so. The slab is Ni40Si40, with its lowest 32 atoms held, in a cell of 1.16 nm² by 25 Å, with a dipole correction. Its k-mesh is 2×2 shifted for structures and 3×3 shifted for energies, which are extrapolated from a Gaussian smearing of 0.2 eV. Each energy had a search for lower electronic states. rev-vdW-DF2's also tested for a magnet, and the other methods have spin only where it found one. Wavenumbers are with the slab held still, so by the reduced mass the stretch of a bond to one of its atoms is too low, by up to about half where that atom is much the lighter. Reactants and products are each at their lowest found, and apart, from runs that aren't among those timed here. Atoms count as bonded within 1.22 times the sum of their covalent radii plus 0.1 Å, and hollows of different stacking aren't told apart.", "search": "The learned potential PET-MAD began 18 scans and 40 guesses with the bonds half made, and refined the lowest, which it also tried at 24 other places. Another learned potential climbed from 32 copies of the lowest tops. A second search began from a low pose of SiH2CH3* that DFT had relaxed, and DFT also tried pulling that apart. DFT tried 5 of the lowest paths, and a lower one may exist. Moves between sites and conformers are taken to be faster than the step. One calculator jumped between all these structures, which is the likely cause of any warning on its trajectory's energy.", "known_errors": ["Against 15 barriers of small molecules on Ru, Rh, Ir and NiAl, derived from measurements (three are those of functionals that match molecular beams, one of them RPBE), the mean absolute error was 0.41 eV (46% of the mean size) in rev-vdW-DF2, 0.50 (55%) in r²SCAN+rVV10, 0.35 (39%) in optB88-vdW and 0.16 (18%) in RPBE. On average rev-vdW-DF2 put the 7 from the gas 0.56 eV (77%) too low, the 5 splittings on the surface 0.29 eV (31%) too low and the 3 recombinations 0.28 eV (22%) too high. In rev-vdW-DF2, 29 differences between them of over 0.2 eV (0.87 on average) were 58% off, and 86% had the right sign. So rev-vdW-DF2 missed our pass mark (0.2 eV and 25%, with differences under 50% off and 85% right in sign). RPBE met it. Trends between faces are barely tested. No measured case had a halogen, a precursor or a large ligand, or was on Mo or a silicide.", "A random 162 steps were searched again on PET-MAD alone, about three times as hard and from another seed. In rev-vdW-DF2 its top was over 0.1 eV lower (about 14% of a typical barrier) in 24, and that much higher in 11. Only 10 of the lower ones were converged saddles that lead to the products, and those were at most 0.5 eV lower.", "As a test of the program alone, VASP made r²SCAN+rVV10 single points on the same structures for 1099 steps of smaller fragments without spin. Its barriers differed from our DFT code's by a mean 0.004 eV (0.6% of their mean size), and by at most 0.03."], "outcome": "On the lowest proposed path DFT found no saddle, and its start relaxed straight to the products. The top is no stationary point: DFT relaxed it with its reacting coordinates held where PET-MAD's path was highest, and with springs on any other bond within the adsorbate that was about to part.", "in_rev-vdW-DF2": {"apart": {"SiH2CH3*": "Si to 1 Ni and 2 Si; H to 1 Si; H to 2 Ni", "SiHCH3*": "Si to 1 Ni and 2 Si; H to 1 Ni", "H*": "H to 1 Si"}, "along_the_path": {"top": {"eV_against_the_top_on_the_structures_mesh": 0.0, "parting_Si5–H7_Å": 1.77, "bonded": "Si to 1 Ni and 2 Si; H to 1 Si; H to 1 Ni"}, "after": {"eV_against_the_top_on_the_structures_mesh": -0.09, "parting_Si5–H7_Å": 2.06, "bonded": "Si to 1 Ni and 2 Si; H to 1 Si; H to 2 Ni"}}, "at_the_top": {"bonds_to_the_slab_Å": {"Si5–Ni(s)": [2.29], "Si5–Si(s)": [2.33, 2.47], "H6–Si(s)": [1.56], "H7–Ni(s)": [1.63]}, "own_bonds_Å": {"C1–H2": 1.1, "C1–H3": 1.1, "C1–H4": 1.1, "C1–Si5": 1.88, "Si5–H7": 1.77}, "bader_charge_e": -0.47, "bader_charges_e": {"C1": -0.72, "H2": 0.04, "H3": 0.03, "H4": 0.03, "Si5": 1.15, "H6": -0.64, "H7": -0.37}, "work_function_eV": {"clean": 5.01, "with_it": 4.47}, "d_band_centre_of_the_bonded_atoms_when_clean_eV": -1.77, "largest_move_of_a_slab_atom_Å": 0.17, "wavenumbers_cm-1": "133i 103 113 135 225 282 324 499 636 688 744 760 778 1219 1317 1394 1397 1790 2939 3026 3035", "structure_Å": "C1 0.00 0.00 3.31; H2 -0.86 -0.61 3.62; H3 0.93 -0.50 3.60; H4 -0.05 0.97 3.82; Si5 -0.02 0.25 1.45; H6 0.40 -1.75 1.35; H7 -1.40 1.30 1.10; Si(s) 1.73 0.99 0.11; Si(s) -0.44 -1.72 0.03; Ni(s) -1.85 0.12 0.07"}}, "notes": ["Another path has a saddle in rev-vdW-DF2, at +0.09 eV from this top."], "doubts": ["Some of these results are doubtful; see the notes after them."], "notes_on_the_results": {"doubts": ["SiH2CH3* is 0.17 eV higher in rev-vdW-DF2 in the lowest pose found with no bond past the usual limit."]}, "run_times": ["a search for a fragment's poses with the learned potential PET-MAD (87 atoms): 174 s on 16 vCPUs (Intel Xeon).", "a search for a step's saddles with the learned potential PET-MAD, 2 runs (87 atoms): 586 to 753 s each on 16 vCPUs (Intel Xeon).", "rev-vdW-DF2 search for a saddle and its ends in our DFT code, with the learned potential PET-MAD choosing the steps, 5 runs (87 atoms): 455 to 4,124 s each on 16 vCPUs (AMD EPYC, Intel Xeon).", "rev-vdW-DF2 relaxation of a slab in our DFT code (80 atoms): 40 s on 16 vCPUs (Intel Xeon).", "rev-vdW-DF2 single point on a slab in our DFT code, with a search for lower electronic states, 3 runs (80 to 87 atoms): 38 to 679 s each on 16 vCPUs (Intel Xeon).", "r²SCAN+rVV10 single point on a slab in our DFT code, with a search for lower electronic states, 2 runs (80 to 87 atoms): 156 to 477 s each on 16 vCPUs (AMD EPYC, Intel Xeon).", "optB88-vdW single point on a slab in our DFT code, with a search for lower electronic states, 2 runs (80 to 87 atoms): 35 to 55 s each on 16 vCPUs (AMD EPYC).", "RPBE single point on a slab in our DFT code, with a search for lower electronic states, 2 runs (80 to 87 atoms): 28 to 71 s each on 16 vCPUs (AMD EPYC, Intel Xeon).", "searches for saddles and their ends with a learned potential, and not DFT (87 atoms): 19 s on one shared H100.", "rev-vdW-DF2 force constants of an adsorbate by finite differences in our DFT code, 2 runs (87 atoms): 361 to 538 s each on 16 vCPUs (AMD EPYC)."]}